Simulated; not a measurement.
{"formula": "LaZrCo", "space_group": "P4/nmm", "property": "electric field gradients and quadrupole couplings", "method": {"name": "r²SCAN", "program": "dft", "known_error": "In our tests on 74 crystals, 83 quadrupole couplings of various elements lay typically 10% from the measured ones, and within 25% four times in five, though small ones can be far off."}, "notes": ["The gradients are for atoms at rest. Vzz is the tensor's principal value of largest size. A coupling is the size of eQVzz/h, for the isotope's tabulated quadrupole moment Q (Stone, IAEA, INDC(NDS)-0833, 2021).", "The remaining notes are on the crystal's structure and ground state.", "r²SCAN puts the magnetic metals Cr, Fe and Co too low in energy beside many of their compounds, so one that has been made can seem unstable, most of all where that element is among its competing phases."], "caution": "Some of these results are doubtful; see the notes after them.", "structure": {"origin_choice": 2, "cell": {"a": 4.611, "c": 6.271}, "sites": [["La", "2c", 0.25, 0.25, 0.3957], ["Zr", "2a", 0.75, 0.25, 0], ["Co", "2c", 0.25, 0.25, 0.8036]], "relaxed_in": "r²SCAN", "starting_structure": "a guess, made by putting other elements into a known structure and scaling its cell"}, "values": {"sites": {"La": {"Vzz_1e21_V_per_m2": 8.91, "asymmetry": 0.0, "isotope": "139La", "quadrupole_coupling_size_MHz": 44.4, "highest_NQR_line_MHz": 9.51}, "Zr": {"Vzz_1e21_V_per_m2": 5.67, "asymmetry": 0.0, "isotope": "91Zr", "quadrupole_coupling_size_MHz": 24.1, "highest_NQR_line_MHz": 7.24}, "Co": {"Vzz_1e21_V_per_m2": 4.17, "asymmetry": 0.0, "Vzz_axis": "along c (towards a neighbouring La)", "isotope": "59Co", "quadrupole_coupling_size_MHz": 42.4, "highest_NQR_line_MHz": 9.08}}}, "ground_state": {"method": "r²SCAN", "program": "dft", "energy_above_hull_meV_per_atom": 88, "magnetic_order": "none"}, "notes_on_the_results": {"notes": ["By Löwdin's projections, Co's d orbitals hold 7.94 electrons, and dxy + dx²−y² − (dxz + dyz)/2 − dz² is −0.04, with z along the axis of Vzz. These counts move charge from anions to cations, so they compare only between sites with like neighbours, and to about 0.03 electron. A positive imbalance makes Vzz more positive, but uneven p orbitals, which aren't counted, often outweigh it.", "At La and Zr, a coarser mesh of k-points may change the gradient by up to a quarter, or by 0.04 × 10²¹ V/m² where it is small."]}, "run_times": {"this_property": ["r²SCAN single point with electric field gradients (6 atoms, 2,916 k-points): 16 s on 16 vCPUs (AMD EPYC).", "r²SCAN single point with electric field gradients (6 atoms, 1,372 k-points): 19 s on 4 vCPUs (AMD EPYC).", "r²SCAN single point (6 atoms, 640 k-points): 12 s on 4 vCPUs (AMD EPYC).", "Together these used 6.3 vCPU-minutes."]}}